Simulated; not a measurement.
{"formula": "CaBr2·H2O", "space_group": "Pnma", "property": "refractive index and optical absorption", "method": {"name": "r²SCAN+rVV10 by independent particles, moved to HSE06's gap, without excitons, local fields, phonons or spin–orbit coupling", "program": "dft", "known_error": "In our tests on 54 crystals with direct gaps over 1.2 eV, it missed the refractive index measured below the gap by 3% on average, while Abbe numbers were about a quarter too high, and absorption near the edge was often only half the measured."}, "notes": ["The remaining notes are on the crystal's structure and ground state.", "The gap in r²SCAN+rVV10 is typically 20 to 30% too narrow, by our tests."], "caution": "Some of these results are doubtful; see the notes after them.", "values": {"refractive_index_at_long_wavelengths": 1.83, "electronic_permittivity": 3.36, "refractive_index_at_589_nm": 1.87, "refractive_index_at_589_nm_by_polarisation": {"along a": 1.85, "along b": 1.88, "along c": 1.88}, "birefringence_at_long_wavelengths": 0.032, "birefringence_at_589_nm": 0.032, "abbe_number": 35, "onset_of_direct_absorption_at_1_per_μm_eV": 5.72, "onset_above_band_gap_eV": 0.14, "onset_of_direct_absorption_at_10_per_μm_eV": 6.3, "direct_absorption_at_589_nm_per_μm": 0, "efficiency_of_an_ideal_solar_cell_0.5_μm_thick_by_direct_absorption_percent": 0.0}, "structure": {"cell": {"a": 11.358, "b": 3.963, "c": 9.062}, "sites": [["Ca", "4c", 0.184, 0.25, 0.1161], ["O", "4c", 0.1829, 0.25, 0.6148], ["H", "4c", 0.127, 0.25, 0.6965], ["H", "4c", 0.1338, 0.25, 0.5266], ["Br", "4c", 0.3912, 0.25, 0.8432], ["Br", "4c", 0.3962, 0.25, 0.3916]], "relaxed_in": "r²SCAN+rVV10", "starting_structure": "a guess, made by putting other elements into another crystal's structure, and relaxing or resizing it with learned potentials"}, "ground_state": {"method": "r²SCAN+rVV10", "program": "dft", "energy_above_hull_meV_per_atom": 0, "magnetic_order": "none"}, "notes_on_the_results": {"notes": ["Every transition is moved up by 0.58 eV, which makes the least direct gap 5.58 eV, as in HSE06. That is also its band gap.", "The transition across r²SCAN+rVV10's least direct gap, at Γ, is forbidden or nearly so: its Kane energy 2|p|²/m is under 0.01 eV. The first transition at that point whose mean Kane energy is 1 eV or more lies 0.06 eV higher.", "Some polarisation reaches 1 per μm at 5.65 eV, and at 5.95 eV all of them do, a spread of 0.30 eV. By axis, it is first reached at 5.65 eV along a, 5.78 eV along b and 5.95 eV along c.", "Up to 13 eV, the mean ε₂, smoothed by 0.1 eV, has a peak of 7.0 at 7.2 eV.", "Spin–orbit coupling, which is left out, narrows the least direct gap by 0.13 eV, and may move the onsets by as much.", "The onsets share the error of HSE06's gap. In our tests on crystals other than halides to which it gave 4 to 6 eV, HSE06 missed 14 measured band gaps by 0.4 eV on average, nearly always too narrow, and 28 edges of absorption by as much, either way."]}, "run_times": {"this_property": ["HSE06 single point with band energies (24 atoms, 12 k-points, bands at 3 k-points): 14 s on 16 vCPUs (Intel Xeon).", "r²SCAN+rVV10 single point with independent-particle optics (24 atoms, 63 k-points, 166 bands, k·p interpolation between the k-points): 39 s on 16 vCPUs (Intel Xeon).", "r²SCAN+rVV10 single point with independent-particle optics (24 atoms, 63 k-points, 1 k-point for the optics, 70 empty bands): 9 s on 16 vCPUs (AMD EPYC).", "Together these used 17 vCPU-minutes."]}}